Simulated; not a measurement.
{"step": "SiH3Cl* → SiH3* + Cl*", "face": "CsCl-type RuSi(110)", "about": "Part of a network of reactions for the thermal atomic layer deposition of RuSi on itself. The slab was cut from the crystal at rev-vdW-DF2's lattice (a = 2.931 Å), and is 6.3 Å thick, with its lowest 50% of atoms held and Ru and Si outermost. In rev-vdW-DF2 it had the lowest surface energy of 8 endings of 5 low-index faces that aren't polar, each in its smallest cell, at chemical potentials midway between those of the film's equilibria with its two neighbouring solids. In rev-vdW-DF2's tests of this slab with Cl, CO and an adatom, a finer k-mesh than the energies' moved an energy of adsorption by up to 0.03 eV (1.5%), a wider cell (where the site was the same) by 0.02 eV (1.1%), and more held layers by 0.04 eV (2.2%), where the percentages are of those energies' mean size. The film is taken to be this form of the crystal, though it may grow in another, or be amorphous.", "method": "Plane-wave PAW DFT in our DFT code. rev-vdW-DF2 made the structures and vibrations, from starts that learned potentials proposed, and r²SCAN+rVV10, optB88-vdW and RPBE are single points on those structures. optB88-vdW is close kin to rev-vdW-DF2, so their agreement shows little, and RPBE has no dispersion, so it binds large fragments too weakly. A star marks what is adsorbed. Each fragment is alone in its cell on a clean face, where a film that grows is crowded and rough. Energies are electronic, with no zero-point energy unless they say so. The slab is Ru32Si32, with its lowest 32 atoms held, in a cell of 0.97 nm² by 22.5 Å, with a dipole correction. Its k-mesh is 2×2 shifted for structures and 3×3 for energies, which are extrapolated from a Gaussian smearing of 0.2 eV. Each energy had a search for lower electronic states. rev-vdW-DF2's also tested for a magnet, and the other methods have spin only where it found one. Wavenumbers are with the slab held still, so by the reduced mass the stretch of a bond to one of its atoms is too low, by up to about half where that atom is much the lighter. Reactants and products are each at their lowest found, and apart, from runs that aren't among those timed here. For a metal complex that any cycle doses, a whole silane, H2, O2, O3 and N2O, that is only among the forms in which it lands from the gas. Free molecules and solids were relaxed in rev-vdW-DF2 too, in cells and meshes of their own, and each method has one cutoff for them and the slab. Atoms count as bonded within 1.22 times the sum of their covalent radii plus 0.1 Å, and hollows of different stacking aren't told apart.", "search": "The learned potential PET-MAD began 18 scans and 40 guesses with the bonds half made, and refined the lowest, which it also tried at 24 other places. Another learned potential climbed from 32 copies of the lowest tops. DFT tried 2 of the lowest paths, and a lower one may exist. Moves between sites and conformers are taken to be faster than the step. One calculator jumped between all these structures, which is the likely cause of any warning on its trajectory's energy.", "known_errors": ["Against 15 barriers of small molecules on Ru, Rh, Ir and NiAl, derived from measurements (three are those of functionals that match molecular beams, one of them RPBE), the mean absolute error was 0.41 eV (46% of the mean size) in rev-vdW-DF2, 0.50 (55%) in r²SCAN+rVV10, 0.35 (39%) in optB88-vdW and 0.16 (18%) in RPBE. On average rev-vdW-DF2 put the 7 from the gas 0.56 eV (77%) too low, the 5 splittings on the surface 0.29 eV (31%) too low and the 3 recombinations 0.28 eV (22%) too high. In rev-vdW-DF2, 29 differences between them of over 0.2 eV (0.87 on average) were 58% off, and 86% had the right sign. So rev-vdW-DF2 missed our pass mark (0.2 eV and 25%, with differences under 50% off and 85% right in sign). RPBE met it. Trends between faces are barely tested. No measured case had a halogen, a precursor or a large ligand, or was on Mo or a silicide.", "A random 162 steps were searched again on PET-MAD alone, about three times as hard and from another seed. In rev-vdW-DF2 its top was over 0.1 eV lower (about 14% of a typical barrier) in 24, and that much higher in 11. Only 10 of the lower ones were converged saddles that lead to the products, and those were at most 0.5 eV lower.", "As a test of the program alone, VASP made r²SCAN+rVV10 single points on the same structures for 1099 steps of smaller fragments without spin. Its barriers differed from our DFT code's by a mean 0.004 eV (0.6% of their mean size), and by at most 0.03."], "outcome": "The top is a saddle that was converged on DFT's forces, with a negative curvature along its mode. DFT relaxations from its two sides gave the structures before and after it. Those could stop at 0.05 eV/Å, so either may be a shelf and no true minimum.", "top_above_the_reactants_eV": {"rev-vdW-DF2": 0.8, "r²SCAN+rVV10": 0.87, "optB88-vdW": 0.83, "RPBE": 1.01, "range": "0.21 eV, 24% of their mean size (0.07 eV without RPBE)"}, "top_above_the_free_molecule_eV": {"rev-vdW-DF2": -0.89, "r²SCAN+rVV10": -1.03, "optB88-vdW": -0.66, "RPBE": 0.08, "range": "1.11 eV, 167% of their mean size (0.37 eV without RPBE)", "signs": "differ, but only by RPBE's"}, "reaction_energy_eV": {"rev-vdW-DF2": 0.34, "r²SCAN+rVV10": 0.43, "optB88-vdW": 0.29, "RPBE": 0.48, "range": "0.19 eV, 49% of their mean size (0.14 eV without RPBE)", "signs": "agree"}, "rates": {"about": "By transition-state theory, at kT/h over the highest in free energy of the top and the two sides, with no tunnelling, diffusion or count of equivalent paths. Where two fragments meet, a constant is per site, and is to be multiplied by both coverages. The adsorbate's atoms vibrate harmonically on a rigid slab, with imaginary modes and those under 50 cm⁻¹ raised to that, which understates the entropy of what is loosely bound.", "°C": [200, 300, 400], "forward": {"rev-vdW-DF2_zero_point_change_to_the_top_eV": -0.06, "rev-vdW-DF2_prefactor_over_the_top_at_300_°C_per_s": "4.1e+12", "log10_rate_constant_per_s": {"rev-vdW-DF2": [4.7, 6.1, 7.1], "r²SCAN+rVV10": [3.9, 5.5, 6.6], "optB88-vdW": [4.3, 5.8, 6.9], "RPBE": [2.4, 4.2, 5.5], "range": [2.3, 1.9, 1.6], "range_without_RPBE": [0.8, 0.6, 0.5]}}, "backward": {"rev-vdW-DF2_zero_point_change_to_the_top_eV": -0.06, "rev-vdW-DF2_prefactor_over_the_top_at_300_°C_per_s": "1.8e+12", "log10_rate_constant_per_s": {"rev-vdW-DF2": [8.0, 8.8, 9.3], "r²SCAN+rVV10": [8.2, 8.9, 9.5], "optB88-vdW": [7.1, 8.1, 8.7], "RPBE": [7.2, 8.1, 8.7], "range": [1.1, 0.8, 0.8], "range_without_RPBE": [1.1, 0.8, 0.8]}}, "from_the_gas": {"about": "Of an ideal gas that is trapped at every collision, and then either leaves or takes this step, on 15 sites a nm².", "collisions_per_site_and_s_at_10_Pa": [9900.0, 9000.0, 8300.0], "log10_chance_per_collision": {"rev-vdW-DF2": [0.0, 0.0, 0.0], "r²SCAN+rVV10": [0.0, 0.0, 0.0], "optB88-vdW": [0.0, 0.0, 0.0], "RPBE": [-4.5, -4.3, -4.1], "range": [4.5, 4.3, 4.1], "range_without_RPBE": [0.0, 0.0, 0.0]}}}, "in_rev-vdW-DF2": {"apart": {"SiH3Cl*": "Si to 2 Ru; H to 1 Ru (×2)", "Cl*": "Cl to 2 Ru", "SiH3*": "Si to 2 Ru; H to 1 Ru"}, "along_the_path": {"before": {"eV_against_the_top_on_the_structures_mesh": -0.83, "parting_Si1–Cl5_Å": 2.09, "bonded": "Si to 2 Ru; H to 1 Ru (×2)"}, "top": {"eV_against_the_top_on_the_structures_mesh": 0.0, "parting_Si1–Cl5_Å": 2.86, "bonded": "Si to 2 Ru and 1 Si; H to 1 Ru (×2); Cl to 1 Ru"}, "after": {"eV_against_the_top_on_the_structures_mesh": -0.18, "parting_Si1–Cl5_Å": 3.65, "bonded": "Si to 2 Ru and 1 Si; H to 1 Ru (×2); Cl to 1 Ru and 1 Si"}}, "at_the_top": {"bonds_to_the_slab_Å": {"Si1–Ru(s)": [2.35, 2.37], "Si1–Si(s)": [2.46], "H2–Ru(s)": [1.7], "H4–Ru(s)": [1.66], "Cl5–Ru(s)": [2.51]}, "own_bonds_Å": {"Si1–H2": 1.79, "Si1–H3": 1.48}, "bader_charge_e": -0.21, "bader_charges_e": {"Si1": 1.44, "H2": -0.32, "H3": -0.6, "H4": -0.2, "Cl5": -0.53}, "work_function_eV": {"clean": 5.14, "with_it": 5.01}, "d_band_centre_of_the_bonded_atoms_when_clean_eV": -1.33, "largest_move_of_a_slab_atom_Å": 0.24, "wavenumbers_cm-1": "24 77 155 204 211 306 344 368 434 528 685 848 1689 1814 2198", "structure_Å": "Si1 0.00 0.00 1.75; H2 0.24 1.77 1.71; H3 -0.04 -0.09 3.22; H4 -1.82 -0.83 1.69; Cl5 2.73 -0.66 2.27; Si(s) 1.19 -1.00 -0.16; Ru(s) 0.25 1.58 0.02; Ru(s) -1.46 -0.82 0.07; Ru(s) 3.65 -0.90 -0.06"}}, "doubts": ["Some of these results are doubtful; see the notes after them."], "notes_on_the_results": {"doubts": ["On a rigid slab the saddle has no imaginary mode, so its lowest one is left out of the rates.", "On PET-MAD the molecule broke as it landed in 25 of 40 tries, so it probably also has a faster way to split than this one."]}, "run_times": ["a search for a fragment's poses with the learned potential PET-MAD (69 atoms): 256 s on 16 vCPUs (AMD EPYC).", "a search for a step's saddles with the learned potential PET-MAD (69 atoms): 614 s on 16 vCPUs (AMD EPYC).", "rev-vdW-DF2 search for a saddle and its ends in our DFT code, with the learned potential PET-MAD choosing the steps (69 atoms): 531 s on 16 vCPUs (AMD EPYC).", "rev-vdW-DF2 relaxation of a slab in our DFT code (64 atoms): 22 s on 16 vCPUs (AMD EPYC).", "rev-vdW-DF2 single point on a slab in our DFT code, with a search for lower electronic states, 3 runs (64 to 69 atoms): 13 to 217 s each on 16 vCPUs (AMD EPYC).", "r²SCAN+rVV10 single point on a slab in our DFT code, with a search for lower electronic states, 2 runs (64 to 69 atoms): 57 to 137 s each on 16 vCPUs (AMD EPYC).", "optB88-vdW single point on a slab in our DFT code, with a search for lower electronic states, 2 runs (64 to 69 atoms): 25 to 47 s each on 16 vCPUs (AMD EPYC).", "RPBE single point on a slab in our DFT code, with a search for lower electronic states, 2 runs (64 to 69 atoms): 15 to 27 s each on 16 vCPUs (AMD EPYC).", "searches for saddles and their ends with a learned potential, and not DFT (69 atoms): 25 s on one shared H100.", "rev-vdW-DF2 force constants of an adsorbate by finite differences in our DFT code (69 atoms): 343 s on 16 vCPUs (AMD EPYC)."]}